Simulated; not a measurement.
{"formula": "SrCl2", "space_group": "Fm-3m", "property": "the optical frequencies, with the atoms that move in each", "method": {"name": "lattice dynamics at Γ, starting from the crystal as relaxed in LAK", "program": "VASP 6.6.1", "run_in": "LAK", "as_run": ["VASP calculated the vibrations at Γ from displacements in LAK, for the relaxed crystal."], "in_general": "The harmonic frequencies at the zone centre of the primitive cell are calculated in the ground state's own method and magnetic order, for a metal or an insulator. They leave out the longitudinal shift, anharmonicity and the rest of the zone, so they can't show that a crystal is stable. Against 15 or more crystals' measurements, r²SCAN's and HSE06's highest frequency was typically 2 or 3% off, more if soft. Our DFT code gives the force constants, or VASP the forces on displaced atoms, from which our own scripts take them. The scripts impose the crystal's symmetry and the acoustic sum rule, and find the modes."}, "notes": ["VASP calculated the vibrations at Γ from displacements in LAK, for the relaxed crystal."], "values": {"lowest_optical_vibration_at_Γ_in_cm⁻¹": 151, "highest_vibration_at_Γ_without_the_longitudinal_shift_in_cm⁻¹": 191}, "structure": {"cell": {"a": 7.011}, "sites": [["Sr", "4a", 0, 0, 0], ["Cl", "8c", 0.25, 0.25, 0.25]], "relaxed_in": "LAK", "starting_structure": "a measured one from the Crystallography Open Database"}, "notes_on_the_results": {"notes": ["Optical vibrations at Γ in cm⁻¹, each with the element that has the largest share of its kinetic energy: 151 (×3, 55% Cl), 191 (×3, 100% Cl). In a polar crystal these are the transverse frequencies.", "Each element's frequency in cm⁻¹, if one of its atoms moved in every primitive cell, all in step, with the other atoms held, as a root mean square over sites and directions: Sr 101 and Cl 157. The root mean square of all the frequencies at Γ, with the three acoustic ones as zero, is 141 cm⁻¹."]}, "run_times": {"this_calculation": ["VASP, LAK forces in one displaced cell for Γ phonons, 2 runs (3 atoms, 5×5×5 k-mesh): 35 to 39 s each on 16 vCPUs."]}}